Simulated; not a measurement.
{"formula": "Mn3Cr3O8", "space_group": "C2/m", "property": "band gap", "method": {"name": "HSE06, without phonons or spin–orbit coupling", "program": "dft", "known_error": "In our tests on 44 magnetic insulators of 3d metals, HSE06 missed the measured gap, mostly an edge of absorption, by 0.7 eV on average, and was usually too wide."}, "notes": ["The least direct gap is taken within one spin.", "HSE06's band edges were sought on its k-mesh, at points where the ground state's bands lie at or near their edges, and where its own levels pointed to a narrower gap. So a place that symmetry doesn't fix is usually taken from those bands, and is only rough.", "Coordinates of k are in the reciprocal axes of the conventional cell.", "The remaining notes are on the crystal's structure and ground state.", "r²SCAN+U can choose the wrong magnetic order, or give one to a crystal that really has none.", "With a U, an order of the d orbitals can distort a crystal far more than it really does."], "caution": "The crystal's structure or ground state is in some doubt; see the notes after the results.", "values": {"band_gap_eV": 2.49, "gap_type": "indirect", "valence_top_at": "zone-boundary point k = (1, 0, −0.5)", "conduction_bottom_at": "near k = (0, 0.44, 0.5)", "least_direct_gap_eV": 2.72, "least_direct_gap_at": "near k = (1, 0.33, −0.5)", "sizes_of_the_largest_moments_within_atomic_spheres_μB": {"Mn": 3.99, "Cr": 2.5}}, "structure": {"cell": {"a": 10.342, "b": 5.977, "c": 5.905, "beta": 123.6}, "sites": [["Mn", "2a", 0, 0, 0], ["Mn", "4i", 0.3796, 0, 0.1235], ["Cr", "2c", 0, 0, 0.5], ["Cr", "4f", 0.25, 0.25, 0.5], ["O", "4i", 0.2326, 0, 0.7088], ["O", "4i", 0.2538, 0, 0.2843], ["O", "8j", 0.0177, 0.2195, 0.2602]], "relaxed_in": "r²SCAN+U (U = 1.7 eV on Mn and 1 eV on Cr)", "starting_structure": "a calculated one from the Materials Project"}, "ground_state": {"method": "r²SCAN+U", "program": "dft", "energy_above_hull_meV_per_atom": 10, "band_gap_eV": 0.98, "magnetic_order": "ferrimagnetic"}, "notes_on_the_results": {"notes": ["Both edges belong to the minority spin.", "The remaining notes are on the crystal's structure and ground state.", "The crystal's relaxation began in space group R-3m with 14 atoms in the primitive cell, and didn't keep that symmetry.", "Against the structure on which the magnetic orders were first compared, the lowest one's relaxation strains the crystal by up to 2.2% and shifts atoms by up to 0.12 Å."]}, "run_times": {"this_property": ["HSE06 single point with band energies (14 atoms, 48 k-points, bands at 4 k-points, spin-polarised): 31 s on 16 vCPUs (AMD EPYC)."]}}